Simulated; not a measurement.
{"formula": "DyNiSb", "space_group": "F-43m", "property": "second-order optical susceptibility", "method": {"name": "r²SCAN perturbation theory to third order, for the electrons at low frequency with the ions held", "program": "Our DFT code, with our own scripts for the figures over directions", "known_error": "In our tests on CdTe, ZnGeP₂, GaAs and ZnO, whose gaps in r²SCAN are under 1.5 eV, the largest entries were 1.2, 1.2, 1.35 and 3.2 times those measured with infrared light (ZnO's by Zu et al., arXiv:2304.14532), and a smaller entry was far rougher."}, "notes": ["The response has local fields but no excitons, and keeps r²SCAN's own gap, which is about 0.4 eV on its k-mesh, though a mesh can miss the band edges.", "d is half of χ⁽²⁾, in Voigt's notation with x, y and z along a, b and c. Symmetry, and Kleinman's at low frequency, gives the entries that aren't listed, and all change sign in the inverted crystal.", "A powder's d is Kurtz and Perry's root mean square over orientations, which ignores phase matching. The largest d is a size, without its sign.", "A direction in square brackets is a lattice vector's.", "The tests that give the known error had no compound of Dy.", "The values leave out spin–orbit coupling.", "The remaining notes are on the crystal's structure and ground state.", "Dy is calculated as trivalent, with its 4f electrons held in the core, so their moment and levels are left out. Its PAW file is pslibrary's, regenerated with an added f projector that was set by agreement with VASP.", "The ground state's values with spin–orbit coupling are our DFT code's without it, plus the changes that VASP finds in r²SCAN, since our DFT code can't add it with our PAW files that hold 4f electrons in the core."], "caution": "The crystal's structure or ground state is in some doubt; see the notes after the results.", "values": {"powder_d_pm_per_V": 172, "largest_d_with_pump_and_harmonic_polarised_alike_pm_per_V": 236, "light_polarised_for_that_d": "along [111]", "d_pm_per_V": {"d14": -204}, "refractive_index": 4.099, "miller_ratio_pm_per_V": 0.044}, "structure": {"cell": {"a": 6.309}, "sites": [["Dy", "4a", 0, 0, 0], ["Ni", "4c", 0.25, 0.25, 0.25], ["Sb", "4b", 0.5, 0.5, 0.5]], "relaxed_in": "r²SCAN", "starting_structure": "a measured one from the Crystallography Open Database"}, "ground_state": {"method": "r²SCAN", "program": "our DFT code", "energy_above_hull_meV_per_atom": 0, "magnetic_order_without_4f_moments": "none"}, "notes_on_the_results": {"notes": ["Miller's ratio is the powder's d over the cube of the mean linear susceptibility. The run bounds its own numerical error at 0.64 pm/V in an entry of d.", "The remaining notes are on the crystal's structure and ground state.", "Learned potentials relaxed some other structures of this formula and put them higher, and DFT didn't calculate them, so one may still be lower.", "Without spin–orbit coupling, a narrow gap in r²SCAN of a compound of Sb, Te, Hg or Tl can be too wide as well as too narrow."]}, "run_times": {"this_property": ["Our DFT code, r²SCAN DFPT Raman tensors and χ⁽²⁾ with their ground state (3 atoms, 5×5×5 k-mesh, 8×8×8 non-uniform k-mesh for the field's response in a reduced basis): 2.1 min on 16 vCPUs (AMD EPYC)."]}}